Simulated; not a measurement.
{"fragment": "CH2CCH", "formula": "C3H3", "face": "MnP-type RhSi(011)", "about": "Part of a network of reactions for the thermal atomic layer deposition of RhSi on itself. The slab was cut from the crystal at rev-vdW-DF2's lattice (a = 5.570, b = 3.107, c = 6.393 Å), and is 7.0 Å thick, with its lowest 50% of atoms held and Si outermost. In rev-vdW-DF2 it had the lowest surface energy of 38 endings of 9 low-index faces that aren't polar, each in its smallest cell, at chemical potentials midway between those of the film's equilibria with its two neighbouring solids. In rev-vdW-DF2's tests of this slab with Cl, CO and an adatom, a finer k-mesh than the energies' moved an energy of adsorption by up to 0.02 eV (1.2%), and more held layers by 0.05 eV (3.8%), where the percentages are of those energies' mean size. The film is taken to be this form of the crystal, though it may grow in another, or be amorphous.", "method": "Plane-wave PAW DFT. rev-vdW-DF2 made the structures and vibrations, from starts that learned potentials proposed, and r²SCAN+rVV10, optB88-vdW and RPBE are single points on those structures. optB88-vdW is close kin to rev-vdW-DF2, so their agreement shows little, and RPBE has no dispersion, so it binds large fragments too weakly. A star marks what is adsorbed. Each fragment is alone in its cell on a clean face, where a film that grows is crowded and rough. Energies are electronic, with no zero-point energy unless they say so. The slab is Rh48Si48, with its lowest 48 atoms held, in a cell of 1.58 nm² by 22.5 Å, with a dipole correction. Its k-mesh is 2×2 shifted for structures and 2×2 shifted for energies, which are extrapolated from a Gaussian smearing of 0.2 eV. Each energy had a search for lower electronic states. rev-vdW-DF2's also tested for a magnet, and the other methods have spin only where it found one. Free molecules and solids were relaxed in rev-vdW-DF2 too, in cells and meshes of their own, and each method has one cutoff for them and the slab. Atoms count as bonded within 1.22 times the sum of their covalent radii plus 0.1 Å, and hollows of different stacking aren't told apart. Wavenumbers are with the slab held still, so by the reduced mass the stretch of a bond to one of its atoms is too low, by up to about half where that atom is much the lighter.", "search": "The learned potential PET-MAD relaxed 112 starts, which were made by docking it at random sites. It then tried 64 changes to the lowest. Another learned potential relaxed 144 more starts. DFT relaxed 5 of the proposed structures.", "known_errors": ["Against 9 binding energies of H, O and small molecules on Ru, Rh and Ir, derived from measurements, the mean absolute error was 0.33 eV (29% of the mean size) in rev-vdW-DF2, 0.49 (43%) in r²SCAN+rVV10, 0.33 (29%) in optB88-vdW and 0.29 (25%) in RPBE. In rev-vdW-DF2, all of them were too strong. RPBE's error is mostly that of NH₃ and two alkanes, which it binds too weakly or not at all. In rev-vdW-DF2, 7 differences between them of over 0.2 eV (0.61 on average) were 25% off, and 100% had the right sign. So rev-vdW-DF2 missed our pass mark (0.2 eV and 25%, with differences under 50% off and 85% right in sign). Trends between faces are barely tested. No measured case had a halogen, a precursor or a large ligand, or was on Mo or a compound.", "A random 75 early fragments were searched again, about three times as hard and from another seed. In rev-vdW-DF2 that found a state over 0.1 eV lower (3% of a mean formation energy) in 6 of them, by at most 0.8 eV. The larger ones among them had had about 50 to 65 starts on PET-MAD, where later ones have 112."], "first_starts_that_became_something_else_on_PET-MAD": {"cyclo[CCH2CH]*": 1}, "formation_energy_eV": {"reaction": "3 CH4(g) → CH2CCH* + 4.5 H2(g)", "rev-vdW-DF2": 3.54, "r²SCAN+rVV10": 3.84, "optB88-vdW": 3.59, "RPBE": 4.59, "range": "1.05 eV, 27% of their mean size (0.30 eV without RPBE)", "signs": "agree"}, "in_rev-vdW-DF2": {"bonded": "C to 1 Rh and 1 Si (×2); C to 1 Rh", "bonds_to_the_slab_Å": {"C1–Si(s)": [1.85], "C1–Rh(s)": [2.24], "C3–Si(s)": [1.88], "C3–Rh(s)": [2.26], "C4–Rh(s)": [2.35]}, "own_bonds_Å": {"C1–H2": 1.09, "C1–C3": 1.5, "C3–C4": 1.4, "C4–H5": 1.09, "C4–H6": 1.09}, "bader_charge_e": -1.46, "bader_charges_e": {"C1": -0.81, "H2": 0.06, "C3": -0.71, "C4": -0.1, "H5": 0.05, "H6": 0.05}, "work_function_eV": {"clean": 4.84, "with_it": 4.69}, "d_band_centre_of_the_bonded_atoms_when_clean_eV": -2.06, "largest_move_of_a_slab_atom_Å": 0.26, "wavenumbers_cm-1": "173 225 289 384 478 575 645 713 726 865 882 1066 1110 1315 1453 3017 3044 3110", "poses_and_their_eV_above_it_on_the_structures_mesh": [["C to 1 Rh and 1 Si (×2); C to 1 Rh", 0.0], ["C to 1 Rh and 1 Si (×2); C to 1 Rh", 0.05], ["C to 1 Rh and 1 Si (×2); C to 1 Si", 0.2], ["C to 1 Rh and 1 Si (×2); C to 1 Si", 0.26]], "structure_Å": "C1 0.00 0.00 1.25; H2 -0.57 0.61 1.95; C3 1.50 -0.05 1.33; C4 2.23 -1.19 1.70; H5 3.32 -1.14 1.79; H6 1.73 -2.03 2.18; Rh(s) -0.16 0.82 -0.83; Si(s) -0.51 -1.45 0.22; Rh(s) 1.81 -1.18 -0.61; Si(s) 2.09 1.28 0.15"}, "run_times": ["a search for a fragment's poses with the learned potential PET-MAD (102 atoms): 358 s on 16 vCPUs (AMD EPYC).", "relaxations with a learned potential, and not DFT (102 atoms): 12 s on one shared H100.", "rev-vdW-DF2 relaxation of a slab, 6 runs (96 to 102 atoms): 34 to 316 s each on 16 vCPUs (AMD EPYC, Intel Xeon).", "rev-vdW-DF2 single point on a slab, with a search for lower electronic states, 3 runs (96 to 102 atoms): 20 to 224 s each on 16 vCPUs (AMD EPYC).", "r²SCAN+rVV10 single point on a slab, with a search for lower electronic states, 2 runs (96 to 102 atoms): 98 to 137 s each on 16 vCPUs (AMD EPYC).", "optB88-vdW single point on a slab, with a search for lower electronic states, 2 runs (96 to 102 atoms): 33 to 34 s each on 16 vCPUs (AMD EPYC).", "RPBE single point on a slab, with a search for lower electronic states, 2 runs (96 to 102 atoms): 19 to 29 s each on 16 vCPUs (AMD EPYC).", "rev-vdW-DF2 force constants of an adsorbate by finite differences in the DFT code (102 atoms): 546 s on 16 vCPUs (AMD EPYC)."]}